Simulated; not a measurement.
{"formula": "SrZn3Al2", "space_group": "P6/mmm", "property": "relaxed structure and formation energy", "method": {"name": "r²SCAN", "program": "dft", "known_error": "On alloys and other crystals with few anions or none in our tests, it missed measured formation enthalpies by 0.05 eV per atom and volumes by 1.5% on average. Its competing phases and elements may have used any of our builds. Put on one zero, their energies agreed within 0.13 meV per atom in nine of ten, but about one magnetic run in fifty ended in another state."}, "notes": ["A learned potential took the relaxation's first steps, and DFT finished it. No distortion of lower symmetry was looked for, except any that an order of spins or orbitals brings, so the crystal may be unstable against one.", "The hull is built from a list of measured and predicted phases of these elements, in the same method. Most of those were relaxed by a learned potential and then loosely by DFT, which in a few left the potential's cell as it was.", "The states at the Fermi level are averaged over about 0.1 eV.", "The formation energy is relative to fcc Sr (ferromagnetic in r²SCAN, unlike the real metal; the moments lower that metal by about 8 meV per Sr atom), hcp Zn and fcc Al.", "Our list of phases has no other structure of this formula, so none was compared."], "structure": {"cell": {"a": 5.644, "c": 4.125}, "sites": [["Sr", "1a", 0, 0, 0], ["Zn", "3g", 0.5, 0, 0.5], ["Al", "2c", "1/3", "2/3", 0]], "relaxed_in": "r²SCAN", "before_relaxation": {"source": "a calculated one from the Alexandria database", "space_group": "P6/mmm", "cell": {"a": 5.74, "c": 4.18}, "sites": [["Sr", "1a", 0, 0, 0], ["Zn", "3g", 0.5, 0, 0.5], ["Al", "2c", "1/3", "2/3", 0]]}}, "values": {"formation_energy_eV_per_atom": -0.193, "energy_above_hull_meV_per_atom": 105, "cohesive_energy_eV_per_atom": 2.42, "band_gap_eV": 0.0, "states_at_fermi_level_per_eV_per_atom": 0.27, "unenhanced_sommerfeld_coefficient_mJ_per_K2_per_mol_of_atoms": 0.65, "density_g_per_cm3": 4.93, "volume_Å3_per_atom": 18.97, "magnetic_order": "none", "dimensions_of_bonding": 3, "is_polar": false, "nearest_neighbours_Å": {"Zn–Al": 2.63, "Sr–Al": 3.26}, "neighbours": {"Sr": "6 Al at 3.26 Å, 12 Zn at 3.50 Å and 2 Sr at 4.13 Å", "Zn": "4 Al at 2.63 Å, 4 Zn at 2.82 Å and 4 Sr at 3.50 Å [icosahedron]", "Al": "6 Zn at 2.63 Å, 3 Sr at 3.26 Å and 3 Al at 3.26 Å"}, "lowest_mixture_of_other_formulas": [{"formula": "SrZn2Al2", "space_group": "I4/mmm", "share_of_atoms": 0.548, "formation_energy_eV_per_atom": -0.329, "structure_is_by_analogy": true}, {"formula": "Sr4Zn51", "space_group": "R-3", "share_of_atoms": 0.262, "formation_energy_eV_per_atom": -0.219, "structure_is_from": "the Materials Project"}, {"formula": "SrZnAl3", "space_group": "I4mm", "share_of_atoms": 0.191, "formation_energy_eV_per_atom": -0.316, "structure_is_by_analogy": true}], "energy_above_that_mixture_meV_per_atom": 105}, "notes_on_the_results": {"notes": ["No lower state came from starting with parallel spins.", "Its electrons could fill whole bands, but these overlap the next by at least 1.85 eV."]}, "run_times": {"relaxation_and_ground_state": ["The learned potential PET-MAD, first guess at the structure, which DFT may not use (6 atoms): 11 s on 4 vCPUs (AMD EPYC).", "r²SCAN single point, 5 runs (6 atoms): from 7 s (96 k-points, spin-polarised) to 16 s (972 k-points) on 4 vCPUs (Intel Xeon), summing to 59 s.", "r²SCAN relaxation (6 atoms, 441 k-points, 4 steps): 12 s on 4 vCPUs (Intel Xeon).", "r²SCAN relaxation (6 atoms, 972 k-points, 4 steps): 9 s on 16 vCPUs (Intel Xeon).", "r²SCAN single point with band energies (6 atoms, 490 k-points, bands at 171 k-points): 11 s on 4 vCPUs (Intel Xeon).", "Together these used 8.6 vCPU-minutes."]}}